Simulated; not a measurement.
{"material": "P6₃/mmc MnSb(10-10) on P6₃/mmc Pr(0001)", "family": "joints between two conductors", "design": {"substrate": "Pr", "film": "MnSb", "fit": 1}, "method": "Our DFT code. r²SCAN+rVV10 with PAW at 480 eV and a dipole correction, on two stoichiometric slabs that meet at one interface, in vacuum. Each slab is about 12 Å thick. The learned potential PET-MAD, with D3, thins the strained film, relaxes each slab's far face, and searches the placings of a few stored endings. It moves a magnetic metal, and some other magnets, only as a whole, and those thin as a usual metal does. For up to three pairs of endings, DFT then relaxes up to 6 Å on each side of the interface, with the rest of the film rigid, and the same atoms of each slab alone. The values are those of the pair with the highest work of separation less the cost of its two cuts, which is the potential's less what the bare slabs gain in DFT. The crystals were relaxed once beforehand in VASP's r²SCAN+rVV10, and PET-MAD ranked their faces.", "check_against_measurements": {"summary": "The works were compared with published values for 30 pairs. The 6 pairs of solid elements, whose values rest on estimated surface energies, were 0.27 J/m² off (root mean square), but the 24 of a metal on a carbide, nitride or boride, mostly measured as liquid drops and then raised by 28% (the median by which the solid metals' calculated surface energies exceed their liquids' measured surface tensions), were 1.3 J/m² too high on average, and their differences hardly beat predicting none (1.15 against 1.26 J/m²). The work functions of 41 faces, nearly all of elements, were 0.31 eV off, and 0.11 eV too low on average. Works between other compounds, and the distance, are unchecked. About a fifth of the library was added after this comparison: most of its magnets, ordered alloys and semimetals, every crystal of over 24 atoms, and those with Pr, Nd or a noble gas.", "properties": {"work of separation": {"bar": "missed, with an error in a change of 1.18 J/m², against a bar of 0.45 and 1.44 for predicting no change", "least_change_taken_as_resolved": "1.45 J/m²"}, "contact potential": {"bar": "missed, with an error in a change of 0.41 eV, against a bar of 0.30 and 0.82 for predicting no change", "least_change_taken_as_resolved": "0.45 eV"}}}, "no_result": "The electrons did not reach self-consistency.", "run_times": ["structure search with the learned potential PET-MAD and D3 (144 atoms): 213 s on 16 vCPUs (AMD EPYC).", "r²SCAN+rVV10 relaxation of a slab in our DFT code, 2 runs (144 atoms): 3,917 to 6,766 s each on 60 vCPUs (AMD EPYC, Intel Xeon).", "r²SCAN+rVV10 relaxation of a slab in our DFT code, with no result: 12,468 s on 60 vCPUs (Intel Xeon).", "r²SCAN+rVV10 relaxation of a slab in our DFT code (96 atoms): 358 s on 16 vCPUs (Intel Xeon).", "r²SCAN+rVV10 relaxation of a slab in our DFT code (48 atoms): 780 s on 16 vCPUs (Intel Xeon).", "r²SCAN+rVV10 single point of a slab in our DFT code (96 atoms): 440 s on 16 vCPUs (Intel Xeon).", "r²SCAN+rVV10 single point of a slab in our DFT code (48 atoms): 246 s on 16 vCPUs (Intel Xeon).", "a step, with no result as it stopped with an error, 6 runs: 1,454 to 6,144 s each on 16 vCPUs (Intel Xeon)."]}